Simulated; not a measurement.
{"formula": "MgZn3Al12", "space_group": "P4/mmm", "property": "plasma frequency and Fermi velocity", "method": {"name": "r²SCAN", "program": "The DFT code and BoltzTraP2 26.3.1", "known_error": "In our tests on 28 metals, its plasma frequencies missed the measured ones by 13% in the median and were mostly too high, most of all in the magnets Fe and FeSn, at 1.7 and 2.6 times the measured."}, "notes": ["BoltzTraP2 interpolated the bands from 1309 irreducible k-points. The sums over the Fermi surface are at 300 K, without spin–orbit coupling. The plasma frequency is Drude's, unscreened. All electrons are taken to have one mean free path λ, which isn't calculated. Correlations that make electrons heavier are left out."], "structure": {"cell": {"a": 4.004, "c": 16.051}, "sites": [["Mg", "1a", 0, 0, 0], ["Zn", "1b", 0, 0, 0.5], ["Zn", "2g", 0, 0, 0.2532], ["Al", "1c", 0.5, 0.5, 0], ["Al", "1d", 0.5, 0.5, 0.5], ["Al", "2h", 0.5, 0.5, 0.2534], ["Al", "4i", 0, 0.5, 0.1299], ["Al", "4i", 0, 0.5, 0.3768]], "relaxed_in": "r²SCAN", "starting_structure": "a calculated one from the Alexandria database"}, "values": {"plasma_frequency_eV": 9.85, "rms_fermi_velocity_1e5_m_per_s": 13.0, "resistivity_times_mean_free_path_1e-16_ohm_m2": 6.95, "lowest_plasma_frequency_eV": 9.22, "highest_plasma_frequency_eV": 10.14, "resistivity_times_mean_free_path_along_best_axis_1e-16_ohm_m2": 6.58, "resistivity_times_mean_free_path_along_worst_axis_1e-16_ohm_m2": 7.82}, "ground_state": {"method": "r²SCAN", "program": "dft", "energy_above_hull_meV_per_atom": 71, "magnetic_order": "none"}, "notes_on_the_results": {"notes": ["The plasma frequency is 10.14 eV in the ab plane and 9.22 along c, with a root mean square of 9.85. On their own k-mesh, these sums have 0.35 states per eV and atom at the Fermi level.", "The resistivity times λ is 6.58 × 10⁻¹⁶ Ω m² in the ab plane and 7.82 along c, with a harmonic mean of 6.95."]}, "run_times": {"this_property": ["r²SCAN single point with band energies, 10 runs (16 atoms, 196 k-points): from 4 s (bands at 40 k-points) to 12 s (bands at 654 k-points) on 16 vCPUs (AMD EPYC), summing to 88 s.", "BoltzTraP2, band interpolation and Boltzmann transport, 5 runs (16 atoms, 14 bands): from 21 s (40 irreducible k-points) to 36 s (207 irreducible k-points) on 4 vCPUs (AMD EPYC), summing to 2.3 min.", "Together these used 33 vCPU-minutes."]}}